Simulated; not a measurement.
{"kind": "the pinning of a ferroelectric domain wall by a point defect", "material": "HfO₂", "phase": "the polar orthorhombic phase (Pca2₁), with its long axis a, its polar and spacer layers of oxygen stacked along b, and its polar axis c. Its non-polar parent is taken as the cubic fluorite", "condition": "on its own relaxed lattice", "wall": "180° wall on (100), with the tetragonal pattern kept and the polar layers in register", "domains": "B is A under the operation (−a,b,−c) about a cation's site of the cubic fluorite. The tetragonal pattern is the oxygen columns' alternating shift along a.", "route": "As the wall moves, each oxygen stays within its own tetrahedron of cations.", "defect": "a proton bound to O, with a charge of +1", "site": "at (0.25, 0.25, 0.25) of the non-polar parent's cell. The oxygen's site has 4 cation neighbours in A and 4 in B", "method": "Plane-wave PAW DFT at 0 K, with no applied field and no zero-point energy, in our DFT code, whose builds are named with the runs below. The main method is r²SCAN+rVV10, on whose forces the structures were relaxed. The periodic cell has 192 sites and two walls, and is 42 Å long. Its vectors are held at the clean cell's, midway through a step. The defect repeats every 7.1 Å along the wall, one to 51 Å², and every energy is for that area. A uniform background balances its charge, with no correction. Its images make a charged sheet, whose field can attract a wall that is more polarisable than a domain. One wall was put at 6 places, 2.6 Å apart. At each, the defect began on its own site, wherever the switching had carried that, and its diffusion wasn't searched. Deep in a domain the defect lies 10.5 Å or more from either wall. Each time DFT relaxed it, the learned potential PET-MAD then relaxed 11 shaken copies, and DFT tried the lowest other forms that it found, and those from the wall's other places, if any. PET-MAD also relaxed up to 12 starts each time with one nearby oxygen moved by about 1 Å. DFT tried up to three low forms from those, and any like forms from the other places, short of a hop, which lowered none of the structures. A wall's stated distance leaves out any slide or lean of under a fifth of a step. At its lowest place, the host's moves and any empty site count from a clean cell whose wall lies only about there, which can shift them by 0.1 Å or more. A climbing elastic band joins each place to the next. It began on the clean wall's path, and on another too where PET-MAD found a lower one from other orders of the moving rows. The values in r²SCAN, PBEsol, LDA and HSE06 are single points on the main method's structures, stretched to each one's own lattice, which tend to agree better than separate relaxations would. Our DFT code's energies are on a shifted 2×2×1 k-mesh, at a cutoff of 540 eV (510 in HSE06). Its search for lower electronic states was on for each of those points, which were closed shells, without spin.", "numerical_checks": "For 55 cases in AlN, GaN and ZnO, a cell of 1.5 or 2 times the area, with longer columns, changed 54 bindings by 0.012 eV on average (7% of their mean size, and 0.15 eV at most, though some under 0.04 eV rose by half or more), and one by 0.22 eV, or 46% (GaN's N vacancy with a charge of +3, which took another form in the wider cell). But the barrier through the defect, less the clean wall's, fell in 46 of the 47 that have one, on average by about 100% of its mean size, and in nine enough to change its sign. For three defects in PbTiO₃, at 2.25 times the area, those two changes were 27% and 87%. For six at HfO₂'s Pbca wall, at twice the area, they were 7% and 104%, and for a charged vacancy the second changed sign. At another of HfO₂'s (010) walls three bindings fell by 8 to 38%, most for a charged vacancy that had held the wall partway through a step. So barriers, and such bindings, hold only for the cell that is named. Other walls of fluorites, and the niobates, hadn't been compared so. In 16 cases VASP's bindings on the same structures differed by 4% on average. Three times as many shaken copies changed none of 15 defects in AlN, HfO₂ and PbTiO₃ by over 1 meV, but shakes can miss a lower form altogether. Only fluorites can have had such starts, and the method says if they did. ", "lab_check": "No measured wall energy, barrier or binding energy was found for HfO₂ or ZrO₂, so these values are unchecked. Of the first twelve 180° walls calculated in Hf₀.₅Zr₀.₅O₂, the main method's lowest is the one that is locally Pbca, which is the one that has been imaged (PMC8814215). That is a weak test, since earlier calculations agree. A preprint's line scans find more La at two of HfO₂'s walls than in the domains (arXiv:2603.15041), and our mark, set beforehand, was that La paired with a vacancy binds by over 0.05 eV at more than half of the walls. It does so at four of the six that were calculated, one of them by only 0.07 eV, and the other two give no binding, since the vacancy hops. That too is weak, as it tests only a sign, and our rule for telling a hop was settled after those runs.", "doubts": ["A free wall's step shifts one domain by 0.7 Å against the other. The fixed cell hinders that, which favours places midway through a step.", "Some of these results are doubtful; see the notes after them."], "frame": "The wall lies in the xy plane, with the domain A above it and B below, and a step moves it upwards, so that B grows. From the non-polar parent, A's cations are shifted against its anions towards +x, and B's towards −x, and at a 90° wall both towards +z as well. A row is a line of atoms along x.", "clean_wall's_barrier_eV": {"r²SCAN+rVV10": 0.308, "r²SCAN": 0.321, "PBEsol": 0.321, "LDA": 0.316, "HSE06": 0.337}, "as_the_wall_passes": {"states": ["defect deep in A, after a hop", "wall 5.3 Å below the proton's anion, after a hop", "top of band 1", "wall 2.6 Å below the proton's anion", "top of band 2, after a hop", "wall 0.0 Å below the proton's anion, after a hop", "top of band 3", "wall 2.6 Å above the proton's anion", "top of band 4", "wall 5.2 Å above the proton's anion, after a hop", "top of band 5, after a hop", "wall 7.8 Å above the proton's anion, after a hop", "defect deep in B, after a hop"], "energies_eV": {"r²SCAN+rVV10": [0.0, 0.061, 0.97, 0.835, 1.642, 0.071, 0.556, 0.557, 0.557, 0.034, 0.329, 0.001, -0.005], "r²SCAN": [0.0, 0.055, 0.97, 0.817, 1.623, 0.057, 0.557, 0.558, 0.558, 0.035, 0.343, 0.002, -0.005], "PBEsol": [0.0, 0.059, 0.935, 0.803, 1.52, 0.046, 0.472, 0.469, 0.473, 0.032, 0.34, 0.0, -0.005], "LDA": [0.0, 0.068, 0.943, 0.827, 1.517, 0.055, 0.443, 0.44, 0.444, 0.031, 0.334, -0.002, -0.006], "HSE06": [0.0, 0.053, 0.99, 0.826, 1.608, 0.042, 0.575, 0.577, 0.575, 0.035, 0.357, 0.0, -0.006]}}, "in_r²SCAN+rVV10": {"clean_wall_energy_mJ_per_m2": 276, "single_domain": {"lattice_Å": {"a": 5.231, "b": 5.018, "c": 5.043}, "change_of_polarisation_as_the_wall_passes_by_Berry_phases_µC_per_cm2": 108.0}, "deep_in_A": {"note": "The defect has left its named site here."}, "deep_in_B": {"note": "The defect has left its named site here."}, "at_the_lowest_of_the_wall's_places": {"note": "The defect has left its named site here."}}, "from_the_last_filled_level_to_the_first_empty_one_on_the_k-mesh_deep_in_A_deep_in_B_and_at_the_lowest_place_eV": {"about": "The charged sheet bends the bands across this cell, which can narrow these by 1 eV or more, and in a squat cell its images can widen them. So they're neither the crystal's gap nor a lone defect's level.", "r²SCAN+rVV10": [4.28, 4.33, 4.27], "HSE06": [5.34, 5.39, 5.33], "with_the_walls_and_no_defect": {"r²SCAN+rVV10": 4.85, "HSE06": 6.02}}, "structure_in_r²SCAN+rVV10": {"about": "The atoms within 3.9 Å of the defect at the lowest of the wall's places, in Å from it. It has hopped there, and a vacancy's centre is still its old site.", "atoms": ["H 0.000 0.000 0.000", "O -0.311 0.557 -0.737", "O -0.972 -1.282 1.062", "O -0.409 1.353 1.773", "O 1.529 -1.314 1.253", "Hf -2.336 -0.414 -0.294", "Hf 0.279 2.437 0.114", "O -0.987 -1.725 -1.519", "O 2.107 1.352 0.560", "O 1.536 -1.756 -1.358", "Hf 0.319 -0.467 -2.664", "Hf 0.281 -0.344 2.709", "Hf 0.284 -2.737 0.042", "Hf 2.803 -0.361 -0.300", "O 2.140 0.562 -2.064", "O -2.917 1.337 0.558", "O -2.901 0.571 -2.038", "O -0.391 1.278 -3.364", "O -0.982 3.215 -1.470", "O 1.528 3.243 -1.354", "O 2.100 0.653 3.193"]}, "notes_on_the_results": {"doubts": ["In 8 of the 13 states, which are marked below, the proton has left the named anion. Their energies include that hop, so no binding, barrier or difference between the domains is given that would rest on them.", "The clean barrier in this cell is 12% below that of the same wall in its narrowest cell, for equal areas.", "Band 3 passes a form that lies at least 46 meV below both its ends (9% of its height), which the values leave out.", "Band 3 has a well on its way. Between its images the highest climbs, upwards and downwards, are 0.53 and 0.43 eV in r²SCAN+rVV10, while the other values count only its top and its ends.", "Band 4 has a well on its way. Between its images the highest climbs, upwards and downwards, are 0.30 and 0.53 eV in r²SCAN+rVV10, while the other values count only its top and its ends."]}, "run_times": ["r²SCAN+rVV10 relaxation of the unit cell in our DFT code, with starts or steps proposed by the learned potential PET-MAD, and its Berry phases (12 atoms): 73 s on 8 vCPUs (AMD EPYC).", "r²SCAN+rVV10 relaxations and elastic bands of a clean wall in our DFT code, with starts or steps proposed by the learned potential PET-MAD (96 atoms): 3,454 s on 8 vCPUs (AMD EPYC).", "r²SCAN+rVV10 single points in our DFT code, with a search for lower electronic states (96 atoms): 697 s on 8 vCPUs (AMD EPYC).", "r²SCAN+rVV10 relaxations and elastic bands of the clean wall in the defect's cell, in our DFT code, with starts or steps proposed by the learned potential PET-MAD (192 atoms): 2,606 s on 32 vCPUs (AMD EPYC).", "r²SCAN+rVV10 relaxations of the defect with the wall at one place, in our DFT code, with starts or steps proposed by the learned potential PET-MAD, 8 runs (193 atoms): 577 to 1,843 s each on 16 vCPUs (AMD EPYC, Intel Xeon).", "r²SCAN+rVV10 relaxations in our DFT code, where the defect's forms at the wall's places differed, from each other's (193 atoms): 1,584 s on 16 vCPUs (AMD EPYC).", "a search by the learned potential PET-MAD for forms of the defect with one anion moved far, and r²SCAN+rVV10 relaxations in our DFT code of any low ones, 8 runs (193 atoms): 137 to 478 s each on 16 vCPUs (AMD EPYC, Intel Xeon).", "r²SCAN+rVV10 elastic bands of one step of the wall, in our DFT code, with starts or steps proposed by the learned potential PET-MAD, 5 runs (193 atoms): 1,649 to 8,838 s each on 16 vCPUs (AMD EPYC, Intel Xeon).", "r²SCAN+rVV10 single points in our DFT code, with a search for lower electronic states, 2 runs (192 to 193 atoms): 1,169 to 6,645 s each on 16 vCPUs (AMD EPYC, Intel Xeon).", "r²SCAN relaxation of the unit cell in our DFT code, with starts or steps proposed by the learned potential PET-MAD, and its Berry phases (12 atoms): 61 s on 8 vCPUs (AMD EPYC).", "r²SCAN single points in our DFT code, with a search for lower electronic states, 2 runs (192 to 193 atoms): 1,146 to 3,328 s each on 16 vCPUs (AMD EPYC, Intel Xeon).", "PBEsol relaxation of the unit cell in our DFT code, with starts or steps proposed by the learned potential PET-MAD, and its Berry phases (12 atoms): 63 s on 8 vCPUs (AMD EPYC).", "PBEsol single points in our DFT code, with a search for lower electronic states, 2 runs (192 to 193 atoms): 296 to 3,624 s each on 16 vCPUs (AMD EPYC, Intel Xeon).", "LDA relaxation of the unit cell in our DFT code, with starts or steps proposed by the learned potential PET-MAD, and its Berry phases (12 atoms): 55 s on 8 vCPUs (AMD EPYC).", "LDA single points in our DFT code, with a search for lower electronic states, 2 runs (192 to 193 atoms): 282 to 2,475 s each on 16 vCPUs (AMD EPYC, Intel Xeon).", "HSE06 relaxation of the unit cell in our DFT code, with starts or steps proposed by the learned potential PET-MAD (12 atoms): 63 s on 8 vCPUs (AMD EPYC).", "HSE06 single points in our DFT code, with a search for lower electronic states (192 atoms): 195 s on one H100.", "HSE06 single points in our DFT code, with a search for lower electronic states (193 atoms): 10,120 s on 32 vCPUs (Intel Xeon)."]}